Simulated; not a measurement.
{"formula": "Ta2CrAl3", "space_group": "R-3m", "property": "Bader charges", "method": {"name": "r²SCAN, with Bader's analysis of the density", "program": "our DFT code", "known_error": "In our tests on over 100 crystals, our DFT code's and VASP's mean charges of an element differed by 0.01 e in the median, and by about 0.3 e at most, in perchlorates, where our DFT code's match a calculation with all the electrons."}, "notes": ["A Bader charge is not an oxidation state: in a salt it's usually smaller, and in an alloy it also counts how the atoms share the space.", "Our own script averages the atoms' charges, and gives any maximum of the density on a bond between two like atoms of a non-metal or metalloid to those atoms.", "Electrons between the atoms, as in an electride, count as an atom's unless the density has a maximum there.", "The values leave out spin–orbit coupling.", "The remaining notes are on the crystal's structure and ground state.", "r²SCAN puts the magnetic metals Cr, Fe and Co too low in energy beside many of their compounds, so one that has been made can seem unstable, most of all where that element is among its competing phases.", "r²SCAN can give a metal moments that are too large, or that the real one lacks, and can choose the wrong order."], "structure": {"cell": {"a": 5.113, "c": 12.274}, "sites": [["Ta", "6c", 0, 0, 0.3757], ["Cr", "3a", 0, 0, 0], ["Al", "9d", 0.5, 0, 0.5]], "relaxed_in": "r²SCAN", "starting_structure": "a calculated one from the Alexandria database"}, "values": {"mean_charges_e": {"Ta": 0.29, "Cr": -2.73, "Al": 0.72}, "mean_basin_volumes_Å3": {"Ta": 18.6, "Cr": 23.6, "Al": 10.6}}, "ground_state": {"method": "r²SCAN", "program": "our DFT code", "energy_above_hull_meV_per_atom": 28, "magnetic_order": "antiferromagnetic"}, "run_times": {"this_property": ["Our DFT code, r²SCAN single point with Bader charges (12 atoms, 480 k-points, spin-polarised): 51 s on 16 vCPUs (AMD EPYC)."]}}